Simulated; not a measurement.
{"formula": "Sr5InGa5", "space_group": "P-6m2", "property": "plasma frequency and Fermi velocity", "method": {"name": "r²SCAN", "program": "The DFT code and BoltzTraP2 26.3.1", "known_error": "In our tests on 28 metals, its plasma frequencies missed the measured ones by 13% in the median and were mostly too high, most of all in the magnets Fe and FeSn, at 1.7 and 2.6 times the measured."}, "notes": ["BoltzTraP2 interpolated the bands from 392 irreducible k-points. The sums over the Fermi surface are at 300 K, without spin–orbit coupling. The plasma frequency is Drude's, unscreened. All electrons are taken to have one mean free path λ, which isn't calculated. Correlations that make electrons heavier are left out."], "values": {"plasma_frequency_eV": 2.56, "rms_fermi_velocity_1e5_m_per_s": 3.45, "resistivity_times_mean_free_path_1e-16_ohm_m2": 29.3, "lowest_plasma_frequency_eV": 2.44, "highest_plasma_frequency_eV": 2.78, "resistivity_times_mean_free_path_along_best_axis_1e-16_ohm_m2": 26.4, "resistivity_times_mean_free_path_along_worst_axis_1e-16_ohm_m2": 31.0}, "structure": {"cell": {"a": 5.81, "c": 10.538}, "sites": [["Sr", "1a", 0, 0, 0], ["Sr", "2h", "1/3", "2/3", 0.3314], ["Sr", "2i", "2/3", "1/3", 0.1981], ["In", "1c", "1/3", "2/3", 0], ["Ga", "2g", 0, 0, 0.3119], ["Ga", "3k", 0.8228, 0.1772, 0.5]], "relaxed_in": "r²SCAN", "starting_structure": "a calculated one from the Alexandria database"}, "ground_state": {"method": "r²SCAN", "program": "dft", "energy_above_hull_meV_per_atom": 49, "magnetic_order": "none"}, "notes_on_the_results": {"notes": ["The plasma frequency is 2.44 eV in the ab plane and 2.78 along c, with a root mean square of 2.56. On their own k-mesh, these sums have 0.59 states per eV and atom at the Fermi level.", "The resistivity times λ is 31.0 × 10⁻¹⁶ Ω m² in the ab plane and 26.4 along c, with a harmonic mean of 29.3."]}, "run_times": {"this_property": ["r²SCAN single point with band energies (11 atoms, 196 k-points, bands at 30 k-points): 28 s on 4 vCPUs (AMD EPYC).", "r²SCAN single point with band energies, 6 runs (11 atoms, 196 k-points): from 15 s (bands at 150 k-points) to 39 s (bands at 320 k-points) on 16 vCPUs (AMD EPYC), summing to 2.9 min.", "BoltzTraP2, band interpolation and Boltzmann transport, 4 runs (11 atoms, 5 bands): from 2 s (30 irreducible k-points) to 5 s (150 irreducible k-points) on 4 vCPUs (AMD EPYC), summing to 13 s.", "Together these used 50 vCPU-minutes."]}}